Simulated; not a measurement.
{"formula": "Pa2Se4Br", "space_group": "Ima2", "property": "band gap", "method": {"name": "HSE06, without phonons or spin–orbit coupling", "program": "dft", "known_error": "We have no test on such magnets, and in our tests on four magnetic dioxides of actinides HSE06 missed the measured gap by 0.3 eV on average."}, "notes": ["HSE06's band edges were sought on its k-mesh, at points where the ground state's bands lie at or near their edges, and where its own levels pointed to a narrower gap. So a place that symmetry doesn't fix is usually taken from those bands, and is only rough.", "HSE06 with spin–orbit coupling isn't set up here for magnets.", "Spin–orbit coupling, which is left out, splits a partly filled f shell, and may change this gap markedly.", "Coordinates of k are in the reciprocal axes of the conventional cell.", "The remaining notes are on the crystal's structure and ground state.", "Few compounds of Pa have been made, so a missing competing phase is likelier than usual.", "A partly filled 5f shell has several states in r²SCAN, and a calculation can end in one that is up to 0.1 eV per atom above the lowest, with another gap and another ranking of the magnetic orders.", "r²SCAN puts the filled 5f levels of protactinium too high and the empty ones too low, which can close a gap, and then makes its magnetic order unreliable.", "r²SCAN+rVV10 can give a metal moments that are too large, or that the real one lacks, and can choose the wrong order."], "caution": "The crystal's structure or ground state is in some doubt; see the notes after the results.", "structure": {"cell": {"a": 7.878, "b": 14.106, "c": 7.167}, "sites": [["Pa", "4a", 0, 0, 0], ["Pa", "4b", 0.25, 0.1964, 0.4119], ["Se", "4b", 0.25, 0.0024, 0.292], ["Se", "4b", 0.25, 0.1095, 0.7708], ["Se", "8c", 0.0084, 0.2009, 0.1311], ["Br", "4b", 0.25, 0.6131, 0.2915]], "relaxed_in": "r²SCAN+rVV10", "starting_structure": "a calculated one from the Alexandria database"}, "values": {"band_gap_eV": 1.2, "gap_type": "direct", "valence_top_at": "near k = (0, 0, 0.5)", "conduction_bottom_at": "near k = (0, 0, 0.5)", "least_direct_gap_eV": 1.2, "band_gap_with_spin_orbit_eV": null, "sizes_of_the_largest_moments_within_atomic_spheres_μB": {"Pa": 0.92}}, "ground_state": {"method": "r²SCAN+rVV10", "program": "dft", "energy_above_hull_meV_per_atom": 35, "band_gap_eV": 0.0, "band_gap_with_spin_orbit_eV": 0.0, "magnetic_order": "ferromagnetic", "kind_of_order_is_decided_in_this_method": false}, "notes_on_the_results": {"notes": ["Both edges belong to the majority spin.", "The valence bands are as high at the zone-boundary point k = (0, 1, 0), to within 0.01 eV.", "The structure was relaxed as a metal's, since r²SCAN+rVV10 leaves it no gap.", "The remaining notes are on the crystal's structure and ground state.", "The ground state's moments on protactinium are the spins alone, without the orbital moments that spin–orbit coupling brings. The real moments on protactinium, and their order, may be quite different, or they may vanish.", "The magnetic order is undecided, since the lowest states are too close to rank with confidence.", "Spin–orbit coupling takes the ground state's density of states at the Fermi level from 0.25 to 0.48 per eV per atom."]}, "run_times": {"this_property": ["HSE06 single point with band energies, 2 runs (14 atoms, 48 k-points, spin-polarised): 25 min (bands at 4 k-points) and 28 min (bands at 5 k-points) on 16 vCPUs (Intel Xeon).", "HSE06 single point with band energies (14 atoms, 48 k-points, bands at 4 k-points, spin-polarised): 19 min on 32 vCPUs (Intel Xeon).", "PBEsol+U single point, 3 runs (14 atoms, 9 k-points, spin-polarised): 52 s to 5.8 min each on 4 vCPUs (Intel Xeon), summing to 9.0 min.", "PBEsol+U search for the lowest filling of the orbitals (14 atoms, 9 k-points, spin-polarised, light settings): 82 s on 4 vCPUs (Intel Xeon).", "Together these used 25 vCPU-hours."]}}